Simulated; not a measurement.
{"formula": "CaCrGe3", "space_group": "P6_3/mmc", "property": "Bader charges", "method": {"name": "r²SCAN, with Bader's analysis of the density", "program": "our DFT code", "known_error": "In our tests on over 100 crystals, our DFT code's and VASP's mean charges of an element differed by 0.01 e in the median, and by about 0.3 e at most, in perchlorates, where our DFT code's match a calculation with all the electrons."}, "notes": ["A Bader charge is not an oxidation state: in a salt it's usually smaller, and in an alloy it also counts how the atoms share the space.", "Our own script averages the atoms' charges, and gives any maximum of the density on a bond between two like atoms of a non-metal or metalloid to those atoms.", "Electrons between the atoms, as in an electride, count as an atom's unless the density has a maximum there.", "The remaining notes are on the crystal's structure and ground state.", "r²SCAN puts the magnetic metals Cr, Fe and Co too low in energy beside many of their compounds, so one that has been made can seem unstable, most of all where that element is among its competing phases.", "r²SCAN can give a metal moments that are too large, or that the real one lacks, and can choose the wrong order."], "values": {"mean_charges_e": {"Ca": 1.39, "Cr": 0.68, "Ge": -0.69}, "mean_basin_volumes_Å3": {"Ca": 13.5, "Cr": 12.2, "Ge": 22.9}}, "structure": {"cell": {"a": 6.145, "c": 5.761}, "sites": [["Ca", "2c", "1/3", "2/3", 0.25], ["Cr", "2a", 0, 0, 0], ["Ge", "6h", 0.8034, 0.6068, 0.25]], "relaxed_in": "r²SCAN", "starting_structure": "a calculated one from the Alexandria database"}, "ground_state": {"method": "r²SCAN", "program": "our DFT code", "energy_above_hull_meV_per_atom": 10, "magnetic_order": "antiferromagnetic"}, "run_times": {"this_property": ["Our DFT code, r²SCAN single point with Bader charges (10 atoms, 576 k-points, spin-polarised): 29 s on 16 vCPUs (AMD EPYC)."]}}